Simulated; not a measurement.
{"formula": "Pd3Bi2S2", "space_group": "I2_13", "property": "surface energy and work function", "of": {"face": "(2 1 1)", "terminations": ["Pd, with S at 0.78 Å, Bi at 1.03 Å and Pd at 1.61 Å beneath it as cut", "S, with PdBi at 0.45 Å, Pd at 1.02 Å, Pd at 1.12 Å and Pd at 1.98 Å beneath it as cut"]}, "method": {"name": "r²SCAN on a slab", "program": "dft", "known_error": "In our r²SCAN tests, work functions were 0.2 eV too low on average and up to 0.7 (37 faces of 16 crystals), and five elements' mean surface energies within 21% of measurement; compounds' are untested."}, "notes": ["The surface stress is rough: in our test on one face of a metal, it went from 0.8 to 1.9 N/m with the mesh and the thickness.", "The cut isn't flat, but goes round some atoms.", "The cut breaks 9.3 Pd–Bi (2.79 to 3.10 Å) and 2.3 Pd–S (2.34 Å) bonds per nm², besides 4.6 Bi–S (3.31 Å) contacts, for the two new faces together.", "The slab's two sides differ, so its energy and stress are their means, and any pair of numbers is in the order of the terminations.", "The slab is bare and stoichiometric. A learned potential (PET-OMat) chose its cut and starting positions, from which r²SCAN relaxed it, with its middle held. A reconstruction may have been missed, and no other thickness was tried.", "The values leave out spin–orbit coupling."], "values": {"mean_surface_energy_J_per_m2": 0.69, "work_function_eV": [4.62, 4.54], "mean_tensile_surface_stress_averaged_over_directions_N_per_m": 0.6, "outer_atoms_move_out_from_slab_middle_A": [{"Pd": -0.61}, {"S": -0.13}]}, "structure": {"cell": {"a": 8.389}, "sites": [["Pd", "12b", 0.2814, 0, 0.25], ["Bi", "8a", 0.005, 0.005, 0.005], ["S", "8a", 0.2774, 0.2774, 0.2774]], "relaxed_in": "r²SCAN", "starting_structure": "a calculated one from the Materials Project", "slab": {"atoms": 42, "thickness_A": 10.3, "surface_cell": {"a": 7.27, "b": 11.86, "gamma": 90.0}}}, "ground_state": {"method": "r²SCAN", "program": "dft", "energy_above_hull_meV_per_atom": 0, "magnetic_order": "none"}, "notes_on_the_results": {"notes": ["Another cut of this face gives 0.66 J/m², as the mean of its two sides."]}, "run_times": {"this_property": ["The learned potential PET-OMat, first guess at the structure, which DFT may not use (14 atoms): 9 s on 4 vCPUs (Intel Xeon).", "The learned potential PET-OMat, screening and relaxations of candidate slabs, 3 runs (at most 112 atoms): from 1.7 min (1 face) to 2.9 min (8 faces) on 16 vCPUs, summing to 6.4 min.", "r²SCAN relaxation in a fixed cell, 5 runs (cell with vacuum): from 50 s (28 atoms, 25 k-points, 7 steps) to 3.1 min (56 atoms, 15 k-points, 7 steps) on 16 vCPUs (AMD EPYC), summing to 9.4 min.", "r²SCAN single point, 6 runs: from 50 s (28 atoms, 64 k-points, cell with vacuum) to 6.2 min (56 atoms, 32 k-points, cell with vacuum) on 16 vCPUs, summing to 19 min.", "r²SCAN single point (14 atoms, 704 k-points): 9.4 min on 4 vCPUs (Intel Xeon Platinum 8259CL).", "r²SCAN single point, 2 runs: 6 s (14 atoms, 784 k-points) and 10 s (28 atoms, 352 k-points) on one H100 GPU.", "Together these used 9.9 vCPU-hours and 16 s of an H100.", "These runs were for 5 cuts of its faces together."]}}